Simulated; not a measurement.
{"formula": "Bi2O2BrCl", "space_group": "P4mm", "property": "relaxed structure and formation energy", "method": {"name": "r²SCAN+rVV10", "program": "dft", "known_error": "On layered crystals in our tests, it missed measured formation enthalpies by 0.08 eV per atom and volumes by 1.9% on average. Its competing phases and elements may have used any of our builds. Put on one zero, their energies agreed within 0.13 meV per atom in nine of ten, but about one magnetic run in fifty ended in another state."}, "notes": ["A learned potential took the relaxation's first steps, and DFT finished it. No distortion of lower symmetry was looked for, except any that an order of spins or orbitals brings, so the crystal may be unstable against one.", "The values with spin–orbit coupling rest on a further run, with no atom moved. All the others leave it out. In our tests on four compounds of Pb, formation energies lay 0.12 eV per atom below measured enthalpies on average without the coupling, and 0.03 below with it.", "The hull is built from a list of measured and predicted phases of these elements, in the same method. Most of those were relaxed by a learned potential and then loosely by DFT, which in a few left the potential's cell as it was.", "Without spin–orbit coupling, which lowers free atoms of Tl, Pb, Bi and Po, the cohesive energy is too high.", "A label such as Bi1 counts that element's sites, in the structure's order.", "Our list of phases has no other structure of this formula, so none was compared.", "The relaxed crystal is itself among the listed phases, one from the Materials Project.", "Without spin–orbit coupling, a wide gap in r²SCAN+rVV10 of an oxide of Bi is typically within about 10% of the measured edge of absorption.", "With spin–orbit coupling a gap in r²SCAN+rVV10 is usually too narrow, so it needn't be nearer the real one than the gap without."], "structure": {"cell": {"a": 3.902, "c": 7.766}, "sites": [["Bi", "1a", 0, 0, 0], ["Bi", "1b", 0.5, 0.5, 0.3218], ["O", "2c", 0.5, 0, 0.1616], ["Br", "1a", 0, 0, 0.5224], ["Cl", "1b", 0.5, 0.5, 0.8298]], "relaxed_in": "r²SCAN+rVV10", "before_relaxation": {"source": "a calculated one from the Materials Project", "space_group": "P4mm", "cell": {"a": 3.947, "c": 7.849}, "sites": [["Bi", "1a", 0, 0, 0], ["Bi", "1b", 0.5, 0.5, 0.3245], ["O", "2c", 0.5, 0, 0.1627], ["Br", "1a", 0, 0, 0.5248], ["Cl", "1b", 0.5, 0.5, 0.8273]]}}, "values": {"formation_energy_eV_per_atom": -1.396, "energy_above_hull_meV_per_atom": 2, "cohesive_energy_eV_per_atom": 3.66, "band_gap_eV": 2.72, "gap_is_direct": false, "least_direct_gap_eV": 3.05, "density_g_per_cm3": 7.94, "volume_Å3_per_atom": 19.71, "magnetic_order": "none", "formation_energy_with_spin_orbit_eV_per_atom": -1.239, "band_gap_with_spin_orbit_eV": 2.35, "least_direct_gap_with_spin_orbit_eV": 2.66, "dimensions_of_bonding": 2, "is_polar": true, "nearest_neighbours_Å": {"Bi–O": 2.31, "Bi–Cl": 3.06, "Bi–Br": 3.17}, "neighbours": {"Bi1": "4 O at 2.32 Å, 4 Cl at 3.06 Å, 1 Br at 3.71 Å and 4 Bi at 3.72 Å [1 more Br at 4.06 Å]", "Bi2": "4 O at 2.31 Å and 4 Br at 3.17 Å [BiO₄Br₄ square antiprism]", "O": "4 Bi (2 at 2.31 and 2 at 2.32 Å)", "Br": "5 Bi (4 at 3.17 and 1 at 3.71 Å)", "Cl": "4 Bi at 3.06 Å"}, "lowest_mixture_of_other_formulas": [{"formula": "BiOBr", "space_group": "P4/nmm", "share_of_atoms": 0.5, "formation_energy_eV_per_atom": -1.293, "structure_is_from": "the Materials Project"}, {"formula": "BiOCl", "space_group": "P4/nmm", "share_of_atoms": 0.5, "formation_energy_eV_per_atom": -1.504, "structure_is_from": "the Materials Project"}], "energy_above_that_mixture_meV_per_atom": 2}, "notes_on_the_results": {"notes": ["Through its 4 O, 1 Br and 4 Cl, Bi1 shares faces with 4 Bi, edges with 4 Bi, and corners with 8 Bi. Through its 4 O and 4 Br, Bi2 shares faces with 4 Bi, edges with 4 Bi, and corners with 8 Bi.", "The strongest bonds, judged by their lengths, form layers, and the shortest contact between those is Br–Cl at 3.65 Å.", "The formation energy is relative to rhombohedral Bi, O₂ molecules, solid Br₂ and Cl₂ molecules.", "No moments survive from a start with parallel spins.", "The band gap is indirect, from a point near k = (0.42, 0, 0.5) to Z. The least direct gap lies at Z. Here k is in the reciprocal axes of the conventional cell."]}, "run_times": {"relaxation_and_ground_state": ["r²SCAN+rVV10 single point, 2 runs (6 atoms): 7 s (75 k-points) and 17 s (64 k-points, spin-polarised) on 4 vCPUs (Intel Xeon).", "r²SCAN+rVV10 relaxation, 2 runs (6 atoms): 20 s (64 k-points, 7 steps) and 26 s (300 k-points, 3 steps) on 4 vCPUs (Intel Xeon).", "r²SCAN+rVV10 single point with band energies, 2 runs (6 atoms, 64 k-points): 7 s (bands at 21 k-points) and 15 s (bands at 72 k-points) on 4 vCPUs (Intel Xeon).", "r²SCAN+rVV10+SOC single point with band energies (6 atoms, 75 k-points, bands at 12 k-points): 14 s on 4 vCPUs (Intel Xeon).", "r²SCAN+rVV10+SOC single point with band energies (6 atoms, 75 k-points, with a search for the band edges over many further k-points): 14 s on 16 vCPUs (Intel Xeon).", "Together these used 11 vCPU-minutes."]}}